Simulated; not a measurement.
{"formula": "CrMn2Rh", "space_group": "P4/mmm", "property": "electric field gradients and quadrupole couplings", "method": {"name": "r²SCAN", "program": "dft", "known_error": "In our tests on 74 crystals, none a known magnet or with a U, 83 quadrupole couplings lay typically 10% from the measured ones, but small ones can be far off, and in four salts with nearly degenerate d orbitals Fe's Mössbauer splittings were mostly 1.6 to 3 times too large."}, "notes": ["The gradients are for atoms at rest. Vzz is the tensor's principal value of largest size. A coupling is the size of eQVzz/h, for the isotope's tabulated quadrupole moment Q (Stone, IAEA, INDC(NDS)-0833, 2021).", "The gradients are those of the magnetic state, whose order, uneven filling of the orbitals or slight distortion can give a site a gradient or an asymmetry that the structure's symmetry forbids. Where it makes a site's atoms differ, the largest is given. An NQR line leaves out the hyperfine field of that order, which would split it.", "The remaining notes are on the crystal's structure and ground state.", "r²SCAN puts the magnetic metals Cr, Fe and Co too low in energy beside many of their compounds, so one that has been made can seem unstable, most of all where that element is among its competing phases.", "r²SCAN can give a metal moments that are too large, or that the real one lacks, and can choose the wrong order.", "r²SCAN's large moments on Mn made several metals' volumes over 5% too large in our tests."], "caution": "Some of these results are doubtful; see the notes after them.", "values": {"sites": {"Cr": {"Vzz_1e21_V_per_m2": 2.08, "asymmetry": 0.0, "isotope": "53Cr", "quadrupole_coupling_size_MHz": 7.56, "highest_NQR_line_MHz": 3.78}, "Mn": {"Vzz_1e21_V_per_m2": 3.76, "asymmetry": 0.61, "Vzz_axis": "at right angles to c", "isotope": "55Mn", "quadrupole_coupling_size_MHz": 30.0, "highest_NQR_line_MHz": 8.46}, "Rh": {"Vzz_1e21_V_per_m2": 1.04, "asymmetry": 0.0}}}, "structure": {"cell": {"a": 4.169, "c": 3.237}, "sites": [["Cr", "1a", 0, 0, 0], ["Mn", "2e", 0, 0.5, 0.5], ["Rh", "1c", 0.5, 0.5, 0]], "relaxed_in": "r²SCAN", "starting_structure": "a calculated one from the Alexandria database"}, "ground_state": {"method": "r²SCAN", "program": "dft", "energy_above_hull_meV_per_atom": 7, "magnetic_order": "ferrimagnetic"}, "notes_on_the_results": {"notes": ["By Löwdin's projections, Mn's d orbitals hold 5.55 electrons, and dxy + dx²−y² − (dxz + dyz)/2 − dz² is +0.01, with z along the axis of Vzz. These counts move charge from anions to cations, so they compare only between sites with like neighbours, and to about 0.03 electron. A positive imbalance makes Vzz more positive, but uneven p orbitals, which aren't counted, often outweigh it.", "At Cr and Rh, a coarser mesh of k-points may change the gradient by up to a quarter, or by 0.04 × 10²¹ V/m² where it is small.", "The remaining notes are on the crystal's structure and ground state.", "The crystal lies 7 meV per atom above another structure of this formula, one built by analogy with a form of CrMn₂Co, in space group Fm-3m."]}, "run_times": {"this_property": ["r²SCAN single point with electric field gradients, 2 runs (4 atoms, spin-polarised): 36 s (6,664 k-points) and 70 s (17,328 k-points) on 16 vCPUs (AMD EPYC).", "r²SCAN single point (4 atoms, 3,718 k-points, spin-polarised): 69 s on 4 vCPUs (AMD EPYC).", "Together these used 33 vCPU-minutes."]}}